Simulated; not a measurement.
{"formula": "Mg8Au6Al", "space_group": "R-3", "property": "relaxed structure and formation energy", "method": {"name": "r²SCAN", "program": "our DFT code", "known_error": "On alloys and other crystals with few anions or none in our tests, it missed measured formation enthalpies by 0.05 eV per atom and volumes by 1.5% on average. Its competing phases and elements may have used any of our builds. Put on one zero, their energies agreed within 0.13 meV per atom in nine of ten, but about one magnetic run in fifty ended in another state."}, "notes": ["A learned potential took the relaxation's first steps, and DFT finished it. No distortion of lower symmetry was looked for, except any that an order of spins or orbitals brings, so the crystal may be unstable against one.", "The values with spin–orbit coupling rest on a further run, with no atom moved. All the others leave it out. In our tests on six compounds, our DFT code and VASP differed by 0.01 eV per atom on average in the coupling's effect on the formation energy.", "The hull is built from a list of measured and predicted phases of these elements, in the same method. Most of those were relaxed by a learned potential and then loosely by DFT, which in a few left the potential's cell as it was.", "In our tests the cohesive energies of 22 transition metals missed by 0.4 eV per atom on average, and a compound carries its elements' errors in proportion.", "The states at the Fermi level are averaged over about 0.1 eV.", "A label such as Mg1 counts that element's sites, in the structure's order.", "The formation energy is relative to hcp Mg, fcc Au and fcc Al.", "Our list of phases has no other structure of this formula, so none was compared."], "values": {"formation_energy_eV_per_atom": -0.543, "energy_above_hull_meV_per_atom": 13, "cohesive_energy_eV_per_atom": 3.06, "band_gap_eV": 0.0, "states_at_fermi_level_per_eV_per_atom": 0.35, "unenhanced_sommerfeld_coefficient_mJ_per_K2_per_mol_of_atoms": 0.83, "density_g_per_cm3": 7.94, "volume_Å3_per_atom": 19.57, "magnetic_order": "none", "formation_energy_with_spin_orbit_eV_per_atom": -0.561, "band_gap_with_spin_orbit_eV": 0.0, "states_at_fermi_level_with_spin_orbit_per_eV_per_atom": 0.37, "dimensions_of_bonding": 3, "is_polar": false, "nearest_neighbours_Å": {"Au–Al": 2.67, "Mg–Au": 2.76}, "neighbours": {"Mg1": "6 Au (3 at 2.77 and 3 at 2.78 Å) and 6 Mg at 3.23 Å", "Mg2": "5 Au at 2.76 to 2.89 Å, 5 Mg (2 at 3.09, 1 at 3.13 and 2 at 3.23 Å) and 1 Al at 3.29 Å", "Au": "1 Al at 2.67 Å, 7 Mg at 2.76 to 2.89 Å and 2 Au at 3.11 Å", "Al": "6 Au at 2.67 Å and 6 Mg at 3.29 Å"}, "lowest_mixture_of_other_formulas": [{"formula": "Mg5Au3", "space_group": "I4/mcm", "share_of_atoms": 0.533, "formation_energy_eV_per_atom": -0.542, "structure_is_from": "Alexandria"}, {"formula": "MgAu", "space_group": "Pm-3m", "share_of_atoms": 0.267, "formation_energy_eV_per_atom": -0.61, "structure_is_from": "the Materials Project"}, {"formula": "MgAuAl", "space_group": "Pnma", "share_of_atoms": 0.2, "formation_energy_eV_per_atom": -0.521, "structure_is_by_analogy": true}], "energy_above_that_mixture_meV_per_atom": 13}, "structure": {"cell": {"a": 7.751, "c": 16.929}, "sites": [["Mg", "6c", 0, 0, 0.334], ["Mg", "18f", 0.0018, 0.3409, 0.8838], ["Au", "18f", 0.0004, 0.3241, 0.0541], ["Al", "3a", 0, 0, 0]], "relaxed_in": "r²SCAN", "before_relaxation": {"source": "a calculated one from the Alexandria database", "space_group": "R-3", "cell": {"a": 7.806, "c": 17.156}, "sites": [["Mg", "6c", 0, 0, 0.3336], ["Mg", "18f", 0.0016, 0.3412, 0.8837], ["Au", "18f", 0.0006, 0.3238, 0.0551], ["Al", "3a", 0, 0, 0]]}}, "notes_on_the_results": {"notes": ["The relaxed crystal is itself among the listed phases, one from Alexandria.", "No lower state came from starting with parallel spins."]}, "run_times": {"relaxation_and_ground_state": ["The learned potential PET-MAD, first guess at the structure, which DFT may not use (15 atoms): 18 s on 4 vCPUs (Intel Xeon).", "Our DFT code, r²SCAN single point, 5 runs (15 atoms): from 19 s (5×5×5 k-mesh, light settings) to 43 s (324 k-points) on 4 vCPUs (Intel Xeon), summing to 2.5 min.", "Our DFT code, r²SCAN relaxation (15 atoms, 162 k-points, 5 steps): 18 s on 4 vCPUs (AMD EPYC 9R45).", "Our DFT code, r²SCAN relaxation (15 atoms, 324 k-points, 4 steps): 12 s on 16 vCPUs (AMD EPYC).", "Our DFT code, r²SCAN single point with band energies (15 atoms, 162 k-points, bands at 145 k-points): 18 s on 16 vCPUs (Intel Xeon).", "Our DFT code, r²SCAN single point with density of states (15 atoms, 4×4×4 k-mesh, 8×8×8 k-mesh for the density of states): 45 s on 4 vCPUs (Intel Xeon Platinum 8488C).", "Our DFT code, r²SCAN+SOC single point with density of states (15 atoms, 4×4×4 k-mesh, 8×8×8 k-mesh for the density of states): 5 s on one H100 GPU.", "Together these used 24 vCPU-minutes and 5 s of an H100."]}}